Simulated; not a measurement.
{"formula": "Sr3Pd8Bi", "space_group": "R3m", "property": "electric field gradients and quadrupole couplings", "method": {"name": "r²SCAN", "program": "our DFT code", "known_error": "In our tests on 74 crystals, 83 quadrupole couplings of various elements lay typically 10% from the measured ones, and within 25% four times in five, though small ones can be far off."}, "notes": ["The gradients are for atoms at rest. Vzz is the tensor's principal value of largest size. A coupling is the size of eQVzz/h, for the isotope's tabulated quadrupole moment Q (Stone, IAEA, INDC(NDS)-0833, 2021, and for Bi arXiv:2503.19488). A site's number counts its element's sites in the structure's order. The gradients are calculated with harder PAW data than usual, which can change the gradients at elements other than Bi by about a tenth.", "Spin–orbit coupling is left out, which can move the gradients at and beside Bi. In our tests it moved some heavy elements' by next to nothing, and Bi's in Bi₂Se₃ by over half."], "caution": "Some of these results are doubtful; see the notes after them.", "values": {"sites": {"Sr1": {"Vzz_1e21_V_per_m2": 3.19, "asymmetry": 0.0, "isotope": "87Sr", "quadrupole_coupling_size_MHz": 23.6, "highest_NQR_line_MHz": 3.93}, "Sr2": {"Vzz_1e21_V_per_m2": 0.08, "asymmetry": 0.0, "isotope": "87Sr", "quadrupole_coupling_size_MHz": 0.574, "highest_NQR_line_MHz": 0.096}, "Sr3": {"Vzz_1e21_V_per_m2": 0.87, "asymmetry": 0.0, "isotope": "87Sr", "quadrupole_coupling_size_MHz": 6.4, "highest_NQR_line_MHz": 1.07}, "Pd1": {"Vzz_1e21_V_per_m2": -6.45, "asymmetry": 0.0, "isotope": "105Pd", "quadrupole_coupling_size_MHz": 103, "highest_NQR_line_MHz": 30.9}, "Pd2": {"Vzz_1e21_V_per_m2": -10.4, "asymmetry": 0.0, "isotope": "105Pd", "quadrupole_coupling_size_MHz": 166, "highest_NQR_line_MHz": 49.8}, "Pd3": {"Vzz_1e21_V_per_m2": -10.6, "asymmetry": 0.24, "isotope": "105Pd", "quadrupole_coupling_size_MHz": 169, "highest_NQR_line_MHz": 50.0}, "Pd4": {"Vzz_1e21_V_per_m2": -10.5, "asymmetry": 0.21, "isotope": "105Pd", "quadrupole_coupling_size_MHz": 168, "highest_NQR_line_MHz": 50.1}, "Bi": {"Vzz_1e21_V_per_m2": 12.5, "asymmetry": 0.0, "Vzz_axis": "along c", "isotope": "209Bi", "quadrupole_coupling_size_MHz": 128, "highest_NQR_line_MHz": 21.3}}}, "structure": {"cell": {"a": 5.565, "c": 26.872}, "sites": [["Sr", "3a", 0, 0, 0], ["Sr", "3a", 0, 0, 0.1288], ["Sr", "3a", 0, 0, 0.5126], ["Pd", "3a", 0, 0, 0.3145], ["Pd", "3a", 0, 0, 0.8154], ["Pd", "9b", 0.1655, 0.8345, 0.3992], ["Pd", "9b", 0.166, 0.834, 0.8991], ["Bi", "3a", 0, 0, 0.6421]], "relaxed_in": "r²SCAN", "starting_structure": "a calculated one from the Alexandria database"}, "ground_state": {"method": "r²SCAN", "program": "our DFT code", "energy_above_hull_meV_per_atom": 55, "magnetic_order": "none"}, "notes_on_the_results": {"notes": ["By Löwdin's projections, Bi's p orbital along the axis of Vzz holds 0.97 electrons, and the two across it 1.05 each on average. These counts move charge from anions to cations, so they compare only between sites with like neighbours, and to about 0.03 electron. In our tests an imbalance of under 0.2 electron followed the gradient poorly.", "The gradient at Pd1, Pd2, Pd3 and Pd4 is what is left of large parts that cancel. In our repeats of gradients over 0.3 × 10²¹ V/m² that passed our other checks, our DFT code's and VASP's sizes differed by over a quarter at 3 of 36 sites of Pd and 12 of 55 of Pt.", "At Sr1, Sr2, Sr3, Pd1, Pd2, Pd3 and Pd4, a coarser mesh of k-points may change the gradient by up to a quarter, or by 0.04 × 10²¹ V/m² where it is small."]}, "run_times": {"this_property": ["Our DFT code, r²SCAN single point with electric field gradients (12 atoms, 864 k-points, 800 eV cutoff): 31 s on 16 vCPUs (AMD EPYC).", "Our DFT code, r²SCAN single point with electric field gradients (12 atoms, 392 k-points, 800 eV cutoff): 2.6 min on 4 vCPUs (Intel Xeon).", "Our DFT code, r²SCAN single point (12 atoms, 392 k-points): 59 s on 4 vCPUs (Intel Xeon).", "Together these used 23 vCPU-minutes."]}}